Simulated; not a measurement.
{"formula": "Co2ZrAl", "space_group": "Fm-3m", "property": "surface energy and work function", "of": {"face": "(1 1 1)", "terminations": ["half a plane of Co, with Al at 0.88 Å beneath it as cut", "half a plane of Co, with Zr at 0.88 Å beneath it as cut"]}, "method": {"name": "r²SCAN on a slab", "program": "dft", "known_error": "In our r²SCAN tests on four faces of Fe and Ni, work functions were 0.25 to 1.0 eV too low, and Fe's mean surface energy matched measurement; other magnets' are untested."}, "notes": ["The slab was started in the crystal's magnetic order, and no other was tried at the face.", "The surface stress is rough: in our test on one face of a metal, it went from 0.8 to 1.9 N/m with the mesh and the thickness.", "The moments are sizes, for each element's outermost atoms, however deep those lie. Each is within a sphere whose radius is about 0.4 of its atom's shortest bond, so a change in that bond at the face changes the value by that alone.", "The cut leaves half of one plane on each side, and a face that ends in a whole plane can have very different values.", "The slab's two sides differ, so its energy and stress are their means, and any pair of numbers is in the order of the terminations.", "The slab is bare and stoichiometric. A learned potential (PET-OMat) chose its cut and starting positions, from which r²SCAN relaxed it, with its middle held. A reconstruction may have been missed, and no other thickness was tried.", "The remaining notes are on the crystal's structure and ground state.", "r²SCAN can give a metal moments that are too large, or that the real one lacks, and can choose the wrong order."], "caution": "The crystal's structure or ground state is in some doubt; see the notes after the results.", "values": {"mean_surface_energy_J_per_m2": 2.59, "work_function_eV": [4.1, 3.5], "mean_tensile_surface_stress_averaged_over_directions_N_per_m": 2.2, "outer_atoms_move_out_from_slab_middle_A": [{"Co": -0.2}, {"Co": -0.26}], "moment_within_spheres_of_topmost_atoms_μB": [{"Co": 1.85}, {"Co": 1.7}], "their_moment_within_spheres_in_the_crystal_μB": [{"Co": 1.26}, {"Co": 1.26}]}, "structure": {"cell": {"a": 6.08}, "sites": [["Co", "8c", 0.25, 0.25, 0.25], ["Zr", "4a", 0, 0, 0], ["Al", "4b", 0.5, 0.5, 0.5]], "relaxed_in": "r²SCAN", "starting_structure": "a calculated one from the Materials Project", "slab": {"atoms": 24, "thickness_A": 10.5, "surface_cell": {"a": 4.34, "b": 7.37, "gamma": 90.0}}}, "ground_state": {"method": "r²SCAN", "program": "dft", "energy_above_hull_meV_per_atom": 0, "magnetic_order": "antiferromagnetic"}, "notes_on_the_results": {"notes": ["The cut breaks 18.7 Co–Al (2.63 Å), 18.7 Co–Co (2.98 to 3.07 Å), 18.7 Co–Zr (2.63 Å) and 18.7 Zr–Al (2.98 to 3.07 Å) bonds per nm², for the two new faces together.", "Another cut of this face gives 2.5 J/m², as the mean of its two sides.", "Another cut of this face gives 2.65 J/m².", "The remaining notes are on the crystal's structure and ground state.", "In its magnetic order, a distortion strains the crystal by up to 2.1%, which is averaged out in the structure that is given."]}, "run_times": {"this_property": ["The learned potential PET-OMat, first guess at the structure, which DFT may not use (8 atoms): 8 s on 4 vCPUs (Intel Xeon).", "The learned potential PET-OMat, screening and relaxations of candidate slabs, 3 runs (at most 96 atoms): from 28 s (1 face) to 1.9 min (8 faces) on 16 vCPUs (AMD EPYC), summing to 3.0 min.", "r²SCAN relaxation in a fixed cell, 6 runs (spin-polarised, cell with vacuum): from 23 s (16 atoms, 81 k-points, 5 steps) to 2.9 min (48 atoms, 27 k-points, 6 steps) on 16 vCPUs (AMD EPYC), summing to 9.0 min.", "r²SCAN single point, 11 runs (spin-polarised): from 13 s (16 atoms, 891 k-points) to 3.2 min (24 atoms, 104 k-points, cell with vacuum) on 16 vCPUs (AMD EPYC), summing to 13 min.", "Together these used 6.8 vCPU-hours.", "These runs were for 6 cuts of its faces together."]}}